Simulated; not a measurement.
{"material": "amorphous Si₅₇Al₂₃B₁₂Ba₈ oxynitride with 48% N", "family": "silicate glasses and oxynitrides", "design": {"base": "Si", "second": "Al", "second_percent": 23, "third": "B", "third_percent": 12, "fourth": "Ba", "fourth_percent": 8, "nitrogen": 48}, "nominal_atomic_percent": {"Al": 9.55, "B": 4.98, "Ba": 3.32, "N": 28.06, "O": 30.4, "Si": 23.68}, "method": "One cell of this glass, which learned potentials quenched from the melt and DFT then relaxed. One cell's values scatter about the glass's. Springs kept the hot anions from pairing. So fast a quench leaves more disorder than a real glass has, and the composition may really crystallise or unmix. VASP then calculated the cells in r²SCAN+rVV10 at one k-point, without spin. A learned potential proposes how the ions follow a strain or a field, and directions in which it slides are pinned. That can leave one cell's modulus a fifth too high. The moduli are Voigt's averages, an upper bound. Neighbours are counted within 1.32 times the cation's usual distance to its three nearest anions, and their means are over the cations. The mean bond length averages each kind of bond's median. The formation energy is from the elements' crystals and molecules, with no correction. The electrons' responses are plain r²SCAN's. The spectrum is of independent electrons on a finer mesh, with the empty bands raised by HSE06's shift. Tauc's line is fitted where α is 30,000 to 200,000 per cm, and no gap is given where it ends well below the cells' lowest transitions. The index is at 633 nm, from ε∞ in a finite field, with that spectrum's dispersion.", "check_against_measurements": {"summary": "Against measurements on dense films and bulk glasses of oxides and oxynitrides, this method's mean error, and its root-mean-square error in a change, were: density 1% low and 5% (45 cases); Young's modulus 18% low and 21% (29 cases); index 1% high and 3% (34 cases); dielectric constant κ 3% low and 37% (76 cases); Tauc gap 13% low and 23% (31 cases, and 1 with no value). Over amorphous materials of all sorts, they were 1% high and 2% for 50 bond lengths, and 1% high and 13% for 53 coordination numbers. No formation energy or thermal conductivity was compared.", "properties": {"density": {"bar": "met", "least_change_taken_as_resolved": "12%"}, "Young's modulus": {"bar": "missed, with an error in a change of 21% (23% among films), against a bar of 11% and 64% for predicting no change", "least_change_taken_as_resolved": "26%"}, "refractive index": {"bar": "missed, with an error in a change of 4.1% among films, against a bar of 3.5% and 19% for predicting no change", "least_change_taken_as_resolved": "7%"}, "dielectric constant κ": {"bar": "missed, with an error in a change of 37% (45% among films), against a bar of 15% and 90% for predicting no change", "least_change_taken_as_resolved": "45%"}, "Tauc gap": {"bar": "missed, with an error in a change of 23%, against a bar of 9% and 39% for predicting no change", "least_change_taken_as_resolved": "26%"}, "mean bond length": {"bar": "missed, with an error in a change of 2.7% among films, against a bar of 2% and 22% for predicting no change", "least_change_taken_as_resolved": "4%"}, "mean coordination number": {"bar": "missed, with an error in a change of 13% (15% among films), against a bar of 10% and 69% for predicting no change", "least_change_taken_as_resolved": "17%"}}}, "caution": "Some of these results are doubtful; see the notes after them.", "atoms_in_the_cell": {"Al": 10, "B": 5, "Ba": 3, "N": 29, "O": 32, "Si": 25}, "density_g_per_cm3": 3.062, "youngs_modulus_gpa": 143.336, "mean_coordination": 4.233, "mean_bond_length_angstrom": 1.897, "formation_energy_ev_per_atom": -2.047, "bulk_modulus_gpa": 103.931, "shear_modulus_gpa": 56.425, "failures": [], "structure_from_the_learned_potential": {"cubic_cell_side_angstrom": 10.862, "positions_angstrom": {"Al": [[3.461, 5.864, 8.464], [2.568, 9.79, 1.949], [2.167, 4.054, 0.379], [7.733, 1.463, 8.902], [6.692, 4.843, 3.948], [5.699, 9.641, 1.182], [3.286, 1.335, 1.536], [10.552, 0.473, 1.961], [5.653, 3.84, 7.607], [3.424, 0.774, 5.745]], "B": [[1.214, 0.85, 3.665], [10.54, 9.374, 8.488], [4.132, 2.161, 9.865], [8.123, 2.289, 3.419], [0.821, 5.033, 9.544]], "Ba": [[9.733, 10.194, 5.683], [6.193, 4.167, 0.447], [4.921, 8.665, 6.961]], "N": [[6.52, 3.945, 5.711], [9.125, 4.561, 6.377], [3.964, 10.422, 1.023], [0.56, 6.119, 6.161], [3.382, 2.565, 0.171], [4.285, 3.051, 8.713], [0.301, 8.453, 7.639], [8.564, 2.181, 4.89], [0.3, 3.646, 4.74], [9.455, 9.82, 1.916], [1.695, 0.482, 2.291], [0.118, 10.788, 8.281], [2.251, 4.68, 9.319], [5.499, 7.817, 0.922], [9.409, 2.305, 9.111], [7.304, 10.093, 0.299], [4.702, 9.081, 9.496], [4.234, 2.508, 5.606], [0.528, 5.045, 0.067], [6.443, 10.318, 2.714], [7.151, 6.327, 5.163], [1.906, 1.226, 4.856], [6.918, 5.228, 8.054], [2.119, 3.404, 6.799], [2.81, 4.892, 4.693], [7.025, 9.361, 5.266], [7.046, 7.893, 9.303], [1.494, 1.914, 8.842], [10.587, 2.06, 6.633]], "O": [[4.661, 0.894, 9.704], [6.902, 2.153, 7.419], [3.96, 6.122, 2.373], [8.727, 5.973, 10.131], [2.729, 7.155, 7.543], [2.488, 4.028, 2.117], [1.006, 6.159, 3.523], [9.497, 9.1, 9.4], [9.049, 4.025, 0.723], [4.272, 4.974, 7.026], [2.919, 0.056, 7.278], [8.115, 7.87, 3.195], [7.61, 10.629, 8.549], [10.204, 1.635, 0.732], [7.515, 2.14, 10.586], [4.319, 1.622, 2.888], [9.767, 6.824, 1.49], [4.727, 6.332, 9.571], [10.78, 5.131, 8.545], [10.603, 8.338, 3.645], [5.529, 7.798, 3.685], [6.256, 1.408, 4.648], [1.823, 8.196, 5.256], [8.947, 6.761, 7.589], [7.48, 3.436, 3.087], [6.512, 5.754, 2.425], [2.188, 8.324, 2.638], [4.54, 10.487, 4.97], [8.313, 1.268, 2.512], [4.946, 3.99, 3.468], [2.336, 10.366, 9.807], [10.711, 0.839, 3.694]], "Si": [[1.136, 2.464, 5.741], [3.443, 4.804, 3.125], [7.896, 9.45, 9.658], [3.452, 3.988, 5.966], [10.137, 5.689, 7.174], [1.344, 7.568, 6.757], [5.393, 6.927, 2.31], [1.804, 0.239, 8.469], [7.046, 7.866, 4.421], [7.524, 5.233, 6.413], [7.901, 10.597, 1.837], [9.486, 8.178, 2.423], [5.449, 7.727, 10.077], [9.772, 5.519, 0.449], [1.239, 7.745, 3.792], [3.936, 10.346, 10.151], [1.08, 5.167, 4.818], [7.117, 2.37, 5.794], [2.547, 3.194, 8.441], [9.747, 3.188, 5.624], [4.926, 2.418, 4.088], [9.147, 2.546, 10.791], [7.881, 6.467, 8.832], [10.7, 1.65, 8.307], [6.07, 10.418, 4.343]]}}, "structure_relaxed_by_dft": {"cubic_cell_side_angstrom": 10.851, "positions_angstrom": {"Al": [[3.467, 5.844, 8.469], [2.57, 9.787, 1.926], [2.167, 4.04, 0.374], [7.709, 1.459, 8.906], [6.682, 4.843, 3.946], [5.702, 9.645, 1.196], [3.295, 1.342, 1.52], [10.547, 0.482, 1.951], [5.654, 3.836, 7.603], [3.422, 0.762, 5.75]], "B": [[1.218, 0.851, 3.658], [10.526, 9.35, 8.491], [4.138, 2.146, 9.84], [8.119, 2.294, 3.415], [0.822, 5.032, 9.541]], "Ba": [[9.736, 10.205, 5.671], [6.167, 4.196, 0.436], [4.903, 8.618, 6.915]], "N": [[6.518, 3.944, 5.719], [9.117, 4.566, 6.372], [3.977, 10.414, 1.008], [0.556, 6.117, 6.145], [3.381, 2.558, 0.149], [4.292, 3.046, 8.696], [0.303, 8.421, 7.653], [8.553, 2.183, 4.886], [0.302, 3.64, 4.732], [9.455, 9.82, 1.909], [1.703, 0.494, 2.276], [0.105, 10.768, 8.276], [2.251, 4.672, 9.314], [5.492, 7.827, 0.923], [9.385, 2.303, 9.106], [7.294, 10.091, 0.296], [4.648, 9.036, 9.446], [4.228, 2.495, 5.594], [0.526, 5.041, 0.075], [6.451, 10.327, 2.714], [7.136, 6.33, 5.159], [1.904, 1.206, 4.856], [6.915, 5.219, 8.057], [2.118, 3.393, 6.788], [2.81, 4.884, 4.687], [7.03, 9.365, 5.264], [7.031, 7.886, 9.301], [1.486, 1.905, 8.828], [10.566, 2.057, 6.629]], "O": [[4.651, 0.871, 9.664], [6.894, 2.132, 7.411], [3.951, 6.127, 2.374], [8.714, 5.977, 10.136], [2.73, 7.126, 7.543], [2.5, 4.018, 2.104], [1.012, 6.156, 3.511], [9.488, 9.074, 9.411], [9.029, 4.026, 0.733], [4.267, 4.961, 7.023], [2.911, 0.042, 7.279], [8.109, 7.871, 3.189], [7.621, 10.615, 8.534], [10.198, 1.647, 0.726], [7.483, 2.154, 10.581], [4.331, 1.607, 2.87], [9.763, 6.822, 1.499], [4.733, 6.302, 9.584], [10.767, 5.124, 8.539], [10.596, 8.338, 3.658], [5.518, 7.812, 3.686], [6.253, 1.41, 4.641], [1.84, 8.184, 5.254], [8.928, 6.76, 7.581], [7.476, 3.443, 3.086], [6.498, 5.759, 2.429], [2.187, 8.328, 2.626], [4.54, 10.474, 4.963], [8.317, 1.276, 2.501], [4.942, 3.985, 3.469], [2.315, 10.342, 9.813], [10.701, 0.84, 3.684]], "Si": [[1.132, 2.452, 5.734], [3.441, 4.801, 3.119], [7.887, 9.435, 9.655], [3.452, 3.977, 5.956], [10.132, 5.693, 7.175], [1.35, 7.554, 6.756], [5.381, 6.936, 2.311], [1.791, 0.227, 8.47], [7.046, 7.868, 4.419], [7.518, 5.238, 6.412], [7.903, 10.597, 1.828], [9.483, 8.184, 2.423], [5.431, 7.723, 10.068], [9.762, 5.516, 0.462], [1.247, 7.743, 3.785], [3.926, 10.314, 10.125], [1.08, 5.16, 4.805], [7.113, 2.369, 5.791], [2.546, 3.184, 8.428], [9.735, 3.193, 5.617], [4.913, 2.405, 4.08], [9.123, 2.551, 10.784], [7.867, 6.463, 8.832], [10.68, 1.648, 8.303], [6.073, 10.417, 4.341]]}}, "notes_on_the_results": {"known_limit": "Over the 6 cells of amorphous Si₅₇Al₂₃B₁₂Ba₈ oxynitride with 48% N, 6 of the 30 B atoms have only two neighbours. The learned potential's fast quench often leaves such atoms, so boron's coordination here, and the properties that depend on it, needn't be a real glass's."}, "run_times": ["melt and quench on the learned potential PET-MAD-S 1.6, 6 runs (99 to 104 atoms): 3,962 to 8,612 s each on 4 vCPUs (AMD EPYC, Intel Xeon).", "r²SCAN+rVV10 relaxation in VASP, 6 runs (99 to 104 atoms): 220 to 1,018 s each on 16 vCPUs (AMD EPYC, Intel Xeon).", "r²SCAN response to a field in VASP, 4 runs (99 to 104 atoms): 617 to 1,167 s each on 16 vCPUs (AMD EPYC, Intel Xeon).", "r²SCAN+rVV10 force constants in VASP, 4 runs (99 to 104 atoms): 449 to 673 s each on 16 vCPUs (AMD EPYC, Intel Xeon).", "r²SCAN+rVV10 elastic constants in VASP, 6 runs (99 to 104 atoms): 813 to 1,062 s each on 16 vCPUs (AMD EPYC).", "HSE06 levels in VASP, 4 runs (99 to 104 atoms): 146 to 192 s each on 16 vCPUs (AMD EPYC, Intel Xeon).", "r²SCAN optical spectrum in VASP, 4 runs (99 to 104 atoms): 390 to 629 s each on 16 vCPUs (AMD EPYC, Intel Xeon)."]}